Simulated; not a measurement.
{"formula": "LiInGe2O6", "space_group": "C2/c", "property": "effective masses", "method": {"name": "r²SCAN without spin–orbit coupling or phonons, as the bare bands' conductivity masses, averaged over each edge's carriers at 300 K", "program": "The DFT code and BoltzTraP2 26.3.1", "known_error": "In our tests against HSE06 with spin–orbit coupling, r²SCAN's mean masses were 8% off for the electrons of 12 semiconductors and 13% off for the holes of nine, which were mostly too light."}, "notes": ["A carrier's mass is the harmonic mean over directions.", "The distance to the next band is the least at one k-point, among the states within 0.1 eV of the edge.", "Coordinates of k are in the reciprocal axes of the conventional cell.", "The remaining notes are on the crystal's structure and ground state.", "The gap in r²SCAN is typically 20 to 30% too narrow, by our tests."], "structure": {"cell": {"a": 10.005, "b": 9.237, "c": 5.543, "beta": 109.08}, "sites": [["Li", "4e", 0, 0.2356, 0.25], ["In", "4e", 0, 0.8941, 0.25], ["Ge", "8f", 0.1959, 0.4123, 0.7288], ["O", "8f", 0.1172, 0.0807, 0.1523], ["O", "8f", 0.1241, 0.247, 0.6125], ["O", "8f", 0.1374, 0.4557, 0.9876]], "relaxed_in": "r²SCAN", "starting_structure": "a calculated one from the Alexandria database"}, "values": {"electron_mass_mₑ": 0.36, "electron_masses_by_direction_mₑ": {"at 3° from a": 0.34, "along b": 0.36, "at 3° from the normal to the ab plane": 0.38}, "electron_density_of_states_mass_mₑ": 0.35, "effective_density_of_conduction_states_at_300_K_per_cm3": 5.3e+18, "conduction_bottom_at": "Γ", "distance_to_the_next_conduction_band_eV": 2.76, "hole_mass_mₑ": 2.9, "hole_masses_by_direction_mₑ": {"along [10−1]": 1.4, "along b": 4.2, "at 23° from the normal to the ab plane": 8.4}, "hole_density_of_states_mass_mₑ": 3.3, "effective_density_of_valence_states_at_300_K_per_cm3": 1.5e+20, "valence_top_at": "zone-boundary point k = (1, 0, 0)", "distance_to_the_next_valence_band_eV": 0.15}, "ground_state": {"method": "r²SCAN", "program": "dft", "energy_above_hull_meV_per_atom": 5, "magnetic_order": "none"}, "run_times": {"this_property": ["r²SCAN single point with band energies, 5 runs (20 atoms, 36 k-points): from 9 s (bands at 66 k-points) to 44 s (bands at 307 k-points) on 16 vCPUs (Intel Xeon), summing to 2.0 min.", "r²SCAN single point with band energies (20 atoms, 36 k-points, bands at 32 k-points): 18 s on 4 vCPUs (Intel Xeon).", "BoltzTraP2, band interpolation and Boltzmann transport (20 atoms, 6 bands, 551 irreducible k-points): 29 s on 4 vCPUs (AMD EPYC).", "Together these used 36 vCPU-minutes."]}}